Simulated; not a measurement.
{"formula": "Mn2Sc2O7", "space_group": "Fd-3m", "property": "lattice thermal conductivity", "of": {"temperature_K": 300}, "method": {"name": "the phonons' Boltzmann equation with three-phonon, four-phonon and isotope scattering but none by spins, and wave-like tunnelling between branches, on forces from r²SCAN+U", "program": "The DFT code, phono3py 4.13 and FourPhonon 1.3, with our own scripts for the force constants", "known_error": "In our tests near 300 K, some in PBEsol, crystals that were too anharmonic for this method or had imaginary modes came out at 0.3 to 4 times the measured value."}, "notes": ["The crystal is taken as perfectly ordered, and any mixing of its elements on one kind of site, as in a solid solution, would usually lower the conductivity, and greatly if their masses differ widely.", "The forces are those of the ferromagnetic state that was calculated, at 0 K. Heat that the spins carry is left out, and so is their scattering of phonons. That scattering would lower the lattice's part, above all where the spins are disordered. In our test at 300 K, MnF₂, MnO and MnTe, and NiO and Fe₂O₃ with a U, came out at 0.7 to 1.4 times their measured conductivities, but Cr₂O₃ at 3.4 times.", "Wavevectors q are in the reciprocal axes of the conventional cell.", "The remaining notes are on the crystal's structure and ground state.", "In our tests on oxides, the gap in r²SCAN with a U missed measured ones by 0.5 eV on average, and was about as often too wide as too narrow.", "r²SCAN+U can choose the wrong magnetic order, or give one to a crystal that really has none."], "caution": "Some of these results are doubtful; see the notes after them.", "values": {"conductivity_W_per_m_K": null}, "structure": {"origin_choice": 2, "cell": {"a": 9.59}, "sites": [["Mn", "16c", 0, 0, 0], ["Sc", "16d", 0.5, 0.5, 0.5], ["O", "8b", 0.375, 0.375, 0.375], ["O", "48f", 0.3351, 0.125, 0.125]], "relaxed_in": "r²SCAN+U (U = 1.7 eV on Mn)", "starting_structure": "a calculated one from the Materials Project"}, "ground_state": {"method": "r²SCAN+U", "program": "dft", "energy_above_hull_meV_per_atom": 0, "magnetic_order": "ferromagnetic"}, "notes_on_the_results": {"notes": ["The conductivity isn't settled, since at 300 K the calculated widths of its phonons are on average 9.8% of their frequencies, and we trust this perturbation theory only up to 8%. The fitted force constants give no imaginary phonon.", "The solution itself came to 2.55 W/(m K), as a mean over directions. That and the figures below may be far off, and count as no values. In our tests, crystals that were too anharmonic mostly came out at 0.4 to 0.9 times their measured conductivities, but CuI at 4 times. The force constants were fitted to the forces in 32 randomly displaced supercells, with Born charges found by perturbation theory with PBEsol+U, on the crystal as relaxed in that, with a U of 3.9 eV on Mn.", "The heat capacity is 3.01 MJ/(m³ K). In displacements as large as classical thermal motion's, the cubic forces are 13% of the harmonic ones. The strongest bonds set that figure, which says little of a loosely held atom. Over all the modes, most of which carry little heat, the phonons' widths are on average 9.8% of their frequencies. Four-phonon collisions make 21% of the scattering of those that carry the heat.", "Half of the heat is carried by phonons below 92 cm⁻¹, and nine tenths below 474, in a spectrum that reaches 811. Half is carried by free paths of over 12 nm, in modes that hold 0.25% of the heat capacity. Half is carried by phonons that are faster than 5.0 km/s, and half by those that live longer than 2.5 ps. These medians follow whichever modes still carry the heat, so more scattering can raise them.", "By frequency, in steps of 100 cm⁻¹ from zero, the shares of the heat are 61, 11, 6, 6, 8 and 4%, with 3% above 600. By branch, counted from the lowest at each wavevector, the first 6 carry 8, 9, 3, 6, 2 and 41%, and the other 60 together 32%.", "These are the 8 modes with the largest shares of the heat on this mesh of 343 wavevectors, each with its number of equivalent wavevectors, its frequency, speed and lifetime, and their joint share: branch 6 at q = (2/7, 0, 0), ×6, 93 cm⁻¹, 9.1 km/s, 8.1 ps, 23.1%; branch 6 at q = (1/7, 1/7, 1/7), ×8, 77 cm⁻¹, 8.7 km/s, 3.9 ps, 14.5%; branch 2 at q = (1/7, 1/7, 1/7), ×8, 46 cm⁻¹, 5.1 km/s, 4.7 ps, 6.2%; branch 1 at q = (1/7, 1/7, 1/7), ×8, 46 cm⁻¹, 5.1 km/s, 4.7 ps, 6.2%; branch 4 at q = (2/7, 2/7, 0), ×12, 75 cm⁻¹, 4.7 km/s, 2.5 ps, 3.2%; branch 6 at q = (3/7, 1/7, 1/7), ×24, 145 cm⁻¹, 7.0 km/s, 0.28 ps, 1.4%; branch 6 at q = (2/7, 2/7, 0), ×12, 125 cm⁻¹, 8.2 km/s, 0.33 ps, 1.3%; branch 2 at q = (2/7, 2/7, 0), ×12, 69 cm⁻¹, 4.5 km/s, 0.97 ps, 1.1%. The modes nearest Γ also stand for the longer waves that the mesh misses, so their shares, and those of the lowest frequencies, depend on the mesh. The four-phonon rates are sampled at random, so the lifetime and share of a mode that is scattered mostly that way can be far off.", "It would be 29% higher without four-phonon scattering, the same with one isotope of each element, and 1% higher by relaxation times. Tunnelling between modes gives 37% of it, or 0.95 W/(m K), which is left out of the shares of the heat above. Our own correction for the longest sound waves, which phono3py's mesh samples poorly, gives 13% of the conductivity. In grains of 100 nm, whose walls scatter every phonon, it is 2.22 W/(m K), or 87% as much. Of the heat in those grains, tunnelling aside, half is carried below 96 cm⁻¹ and nine tenths below 497, and the lowest three branches carry 20%. Tunnelling isn't calculated again for the mean values without four-phonon scattering, with one isotope of each element and in grains, but is held at 0.95 W/(m K).", "By the fitted force constants, the lowest optical mode at Γ is 56 cm⁻¹, with 100% of its kinetic energy on Sc; and the lowest mode of the waves that double the cell, at L, is 49 cm⁻¹, moving the atoms mostly across the wavevector, with 99% of its kinetic energy on Sc.", "At 300 K its phonons are strongly damped. Heat then also shifts their frequencies, which is left out, and can change the value by a third or more.", "A separate calculation of its harmonic spectrum, by frozen waves, found no imaginary mode at its own wavevectors."]}, "run_times": {"this_property": ["Drawing of randomly displaced supercells: 1 s on 4 vCPUs (Intel Xeon).", "r²SCAN+U single point, 36 runs (spin-polarised): from 25 s (66 atoms, 9 k-points) to 3.8 min (110 atoms, 12 k-points) on 16 vCPUs (AMD EPYC), summing to 41 min.", "PBEsol+U single point, 2 runs (22 atoms, spin-polarised): 14 s (4×4×4 k-mesh) and 18 s (6×6×6 k-mesh) on 4 vCPUs (AMD EPYC).", "PBEsol+U relaxation (22 atoms, 4×4×4 k-mesh, spin-polarised, 5 steps): 21 s on 4 vCPUs (AMD EPYC).", "PBEsol+U single point with band energies, 2 runs (22 atoms, 6×6×6 k-mesh, spin-polarised): 21 s (bands at 5 k-points) and 26 s (bands at 20 k-points) on 4 vCPUs (AMD EPYC).", "PBEsol+U DFPT permittivity and Born charges with their ground state (22 atoms, 5×5×5 k-mesh, 6×6×6 k-mesh for the field's response in a reduced basis, spin-polarised): 2.0 min on 16 vCPUs (AMD EPYC).", "phono3py and FourPhonon, phonon Boltzmann transport with three-phonon scattering and randomly sampled four-phonon processes, after a fit of force constants to given forces (22 atoms, 343 three-phonon q-points): 65 s on 16 vCPUs (Intel Xeon).", "Together these used 12 vCPU-hours."]}}